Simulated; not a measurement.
{"material": "amorphous Si₁₉Sn₁₄Te₆₇", "family": "selector and phase-change alloys", "design": {"base": "Te", "second": "Si", "second_percent": 19, "third": "Sn", "third_percent": 14, "fourth": null, "fourth_percent": 0}, "nominal_atomic_percent": {"Si": 19.0, "Sn": 14.0, "Te": 67.0}, "method": "One cell of this glass, which learned potentials quenched from the melt and DFT then relaxed. One cell's values scatter about the glass's. The melts were cooled under a load, which was chosen to bring six trial glasses near their measured densities. So fast a quench leaves more disorder than a real glass has, and the composition may really crystallise or unmix. The cells were relaxed in r²SCAN+rVV10 at one k-point, without spin, first by VASP and then more tightly by our DFT code, which moved this cell's atoms by up to 1.31 Å. The density, the neighbours, the spectrum and HSE06's levels are our DFT code's, of the cells as it left them. The moduli, the formation energy and any dielectric constant are VASP's, of the cells as VASP had left them. A cell counts as relaxed if no force is over 0.15 eV/Å. A learned potential proposes how the ions follow a strain or a field, and directions in which it slides are pinned. That can leave one cell's modulus a fifth too high. The moduli are Voigt's averages, an upper bound. Neighbours are counted within 0.4 Å of the sum of their covalent radii but not across four-membered rings, and their means are over the atoms. The mean bond length averages each kind of bond's median. The formation energy is from the elements' crystals and molecules, whose runs had their own cutoff and k-meshes, with no correction. The electrons' responses are plain r²SCAN's. The spectrum is our DFT code's, of independent electrons on a 2×2×2 mesh, with the empty bands raised by HSE06's shift. Tauc's line is fitted where α is 100,000 to 400,000 per cm. The index is at 1550 nm, from that spectrum alone. The index leaves out the defects' absorption, below the Tauc gap or under 0.25 eV in r²SCAN. From that cut up to the foot of the range of Tauc's fit, or to 0.2 eV above the cut if that is higher, ε₂ is capped by a curve of Tauc's form, (1 − cut/E)², which is scaled to meet the spectrum there, so that ε₂ falls to zero with no step. That shape is a choice. The cut, and the share of ε₂ that the cap keeps, are the whole glass's. A nearly gapless cell's index can be a fifth from the others'. The gap between a cell's HSE06 levels is left out where its gap at Γ in r²SCAN+rVV10 is under 0.25 eV, as such a cell may have a lower state with spin.", "check_against_measurements": {"summary": "Against measurements on chalcogenide films and glasses, this method's mean error, and its root-mean-square error in a change, were: density 3% low and 4% (32 cases, and 1 with no value); Young's modulus 14% low and 20% (32 cases); index 7% high and 11% (18 cases); dielectric constant κ 4% high and 24% (8 cases, and 2 with no value); Tauc gap 22% low and 29% (27 cases). Over amorphous materials of all sorts, they were 1% high and 2% for 50 bond lengths, and 1% high and 13% for 53 coordination numbers. Between like materials the Tauc gap did no better than predicting no change. There were too few cases to judge dielectric constant κ. No formation energy or thermal conductivity was compared. The check didn't have the cap on the spectrum, or our DFT code's relaxation, spectra and levels, so the errors with those are untested.", "properties": {"density": {"bar": "met", "least_change_taken_as_resolved": "10%"}, "Young's modulus": {"bar": "missed, with an error in a change of 20%, against a bar of 13% and 44% for predicting no change", "least_change_taken_as_resolved": "22%"}, "refractive index": {"bar": "missed, with an error in a change of 11%, against a bar of 3.5% and 22% for predicting no change", "least_change_taken_as_resolved": "13%"}, "mean bond length": {"bar": "missed, with an error in a change of 2.7% among films, against a bar of 2% and 22% for predicting no change", "least_change_taken_as_resolved": "4%"}, "mean coordination number": {"bar": "missed, with an error in a change of 13% (15% among films), against a bar of 10% and 69% for predicting no change", "least_change_taken_as_resolved": "17%"}}, "failed": {"Tauc gap, between like materials": "an error in a change of 29%, against a bar of 9% and 24% for predicting no change"}}, "atoms_in_the_cell": {"Si": 19, "Sn": 14, "Te": 67}, "density_g_per_cm3": 4.982, "youngs_modulus_gpa": null, "mean_coordination": 2.68, "mean_bond_length_angstrom": 2.707, "formation_energy_ev_per_atom": -0.016, "refractive_index": 3.535, "tauc_gap_ev": 0.856, "bulk_modulus_gpa": null, "shear_modulus_gpa": null, "hse06_gap_between_levels_at_gamma_ev": null, "failures": ["It gave no response to a field. As VASP had left it, its gap in r²SCAN is under 0.25 eV, which is too narrow for a finite field."], "structure_from_the_learned_potential": {"cubic_cell_side_angstrom": 15.135, "positions_angstrom": {"Si": [[2.463, 14.474, 6.449], [5.487, 3.784, 13.932], [10.991, 5.907, 1.384], [2.74, 8.602, 10.057], [0.359, 15.071, 9.575], [0.43, 1.719, 0.561], [8.341, 2.0, 6.828], [2.656, 9.009, 4.257], [1.489, 6.995, 4.501], [5.349, 9.433, 12.388], [1.076, 2.014, 8.789], [10.459, 0.105, 5.455], [3.915, 11.263, 12.252], [5.836, 0.536, 0.702], [0.469, 8.823, 1.435], [12.055, 12.81, 0.304], [2.663, 2.423, 0.5], [7.149, 5.428, 7.506], [11.21, 5.301, 12.418]], "Sn": [[7.141, 4.099, 10.823], [14.347, 14.527, 12.886], [12.864, 8.363, 9.876], [1.118, 2.233, 4.653], [12.011, 2.46, 14.96], [8.457, 13.312, 2.433], [8.096, 5.654, 3.285], [7.732, 11.851, 13.361], [10.947, 2.726, 9.713], [11.085, 11.181, 10.754], [5.558, 11.143, 5.37], [10.501, 9.083, 3.34], [10.737, 11.352, 6.64], [1.369, 5.232, 8.24]], "Te": [[6.668, 2.926, 0.862], [14.199, 2.733, 2.342], [5.563, 12.069, 2.443], [3.123, 5.308, 5.43], [6.87, 3.686, 5.671], [14.649, 6.849, 6.039], [9.688, 7.324, 12.069], [5.572, 2.01, 12.158], [9.826, 6.908, 5.364], [7.232, 9.643, 10.706], [10.154, 3.785, 2.344], [13.4, 13.766, 2.281], [3.118, 1.643, 7.292], [14.601, 2.296, 13.419], [4.921, 14.778, 2.884], [3.549, 2.594, 2.867], [12.85, 4.961, 10.593], [12.587, 6.84, 3.072], [9.129, 7.53, 1.028], [0.741, 14.315, 0.577], [5.393, 13.239, 12.2], [10.119, 9.507, 8.672], [10.948, 15.088, 2.983], [12.602, 5.565, 14.546], [14.42, 3.253, 7.518], [5.13, 5.134, 8.951], [3.106, 4.557, 14.399], [11.627, 13.945, 7.237], [1.901, 3.517, 10.57], [3.774, 0.495, 14.291], [7.857, 1.508, 9.203], [7.868, 14.587, 14.884], [0.582, 7.302, 10.199], [0.915, 6.427, 2.117], [8.257, 12.994, 8.443], [12.918, 10.404, 5.145], [1.835, 14.434, 11.46], [1.685, 8.818, 14.362], [2.773, 10.236, 6.477], [3.99, 8.06, 7.89], [14.296, 9.339, 7.35], [2.362, 11.085, 10.263], [13.725, 11.342, 14.256], [6.86, 5.751, 13.267], [13.721, 11.346, 9.981], [6.359, 9.512, 14.622], [9.935, 3.131, 12.618], [9.195, 5.332, 9.019], [7.953, 15.083, 5.391], [11.354, 14.607, 13.87], [6.018, 11.406, 8.86], [8.653, 11.195, 4.848], [1.444, 14.477, 4.163], [10.788, 2.496, 6.279], [4.469, 5.546, 2.966], [4.819, 8.479, 3.148], [11.511, 9.315, 12.9], [0.495, 13.441, 7.646], [10.061, 11.399, 0.898], [4.878, 13.712, 6.652], [3.989, 7.395, 11.879], [13.104, 0.17, 10.304], [7.338, 7.701, 6.447], [9.42, 13.465, 10.899], [1.186, 10.639, 3.036], [2.702, 11.403, 14.452], [13.112, 9.169, 1.113]]}}, "structure_relaxed_by_dft": {"cubic_cell_side_angstrom": 15.3, "positions_angstrom": {"Si": [[2.48, 14.591, 6.666], [5.647, 3.694, 13.954], [11.166, 6.161, 1.391], [2.772, 8.673, 10.194], [0.433, 15.162, 9.84], [0.553, 1.749, 0.657], [8.3, 2.119, 6.854], [2.515, 9.052, 4.333], [1.291, 7.043, 4.523], [5.422, 9.421, 12.557], [1.103, 1.967, 9.048], [10.478, 0.167, 5.543], [4.018, 11.283, 12.483], [5.995, 0.578, 0.792], [0.429, 8.985, 1.416], [12.356, 13.122, 0.246], [2.825, 2.377, 0.555], [6.995, 5.568, 7.523], [11.527, 5.32, 12.641]], "Sn": [[6.975, 3.933, 10.632], [14.466, 14.781, 13.242], [12.964, 8.507, 9.955], [1.244, 2.166, 4.698], [12.09, 2.568, 15.184], [8.843, 13.37, 2.374], [8.157, 5.4, 3.097], [7.818, 11.751, 13.409], [12.089, 2.747, 9.799], [11.131, 11.218, 10.765], [5.75, 11.247, 5.623], [9.402, 9.149, 2.863], [11.169, 11.558, 6.682], [1.343, 5.229, 8.443]], "Te": [[6.895, 2.967, 0.745], [14.585, 2.735, 2.533], [6.132, 12.408, 2.629], [3.05, 5.402, 5.31], [6.86, 3.819, 5.639], [14.617, 6.769, 6.072], [9.951, 7.227, 11.933], [5.594, 1.922, 12.178], [9.34, 7.232, 5.191], [7.326, 9.765, 10.894], [10.824, 4.178, 2.85], [13.741, 14.014, 2.232], [3.143, 1.567, 7.594], [14.762, 2.373, 13.747], [5.056, 15.026, 3.012], [3.669, 2.528, 2.941], [13.409, 5.013, 11.019], [12.166, 7.991, 2.952], [9.029, 7.137, 0.557], [0.801, 14.461, 0.648], [5.468, 13.282, 12.49], [10.283, 9.64, 8.578], [10.994, 15.16, 3.066], [12.875, 5.722, 14.812], [14.514, 3.094, 7.757], [4.947, 5.036, 8.892], [3.301, 4.504, 14.583], [11.68, 14.243, 7.37], [1.892, 3.543, 10.782], [3.902, 0.408, 14.612], [7.679, 1.515, 9.172], [7.975, 14.646, 15.183], [0.569, 7.461, 10.301], [0.474, 6.56, 2.171], [8.299, 13.139, 8.554], [13.503, 10.835, 5.359], [1.717, 14.48, 11.872], [1.745, 8.915, 14.578], [2.904, 10.278, 6.543], [3.87, 7.982, 7.971], [14.539, 9.234, 7.401], [2.47, 11.157, 10.478], [13.805, 11.834, 13.923], [7.036, 5.568, 13.047], [13.796, 11.41, 10.028], [6.429, 9.471, 14.798], [10.391, 3.073, 12.769], [9.017, 5.38, 8.98], [7.972, 0.046, 5.427], [11.461, 14.962, 14.116], [6.015, 11.593, 9.014], [9.014, 11.636, 4.952], [1.601, 14.559, 4.332], [10.774, 2.551, 6.382], [4.379, 5.7, 2.912], [4.57, 8.565, 3.0], [11.473, 9.382, 12.932], [0.529, 13.56, 7.897], [10.415, 11.569, 0.844], [4.897, 13.772, 6.867], [4.036, 7.409, 11.967], [13.315, 0.015, 10.576], [6.922, 7.863, 6.463], [9.487, 13.515, 10.984], [1.148, 10.749, 3.083], [2.788, 11.472, 14.684], [13.317, 9.613, 0.905]]}}, "structure_as_vasp_had_left_it": {"cubic_cell_side_angstrom": 15.277, "positions_angstrom": {"Si": [[2.512, 14.677, 6.57], [5.489, 3.702, 13.994], [11.104, 5.953, 1.404], [2.734, 8.71, 10.199], [0.366, 0.076, 9.664], [0.36, 1.645, 0.572], [8.485, 2.136, 6.875], [2.682, 9.073, 4.386], [1.526, 7.051, 4.568], [5.392, 9.512, 12.535], [1.102, 2.14, 8.86], [10.47, 0.081, 5.465], [3.961, 11.356, 12.426], [5.734, 0.49, 0.733], [0.52, 8.926, 1.46], [12.205, 12.921, 0.132], [2.612, 2.331, 0.485], [7.233, 5.577, 7.61], [11.396, 5.291, 12.584]], "Sn": [[7.109, 4.073, 10.818], [14.48, 14.574, 12.964], [12.941, 8.478, 9.934], [1.035, 2.206, 4.615], [11.972, 2.307, 15.006], [8.668, 13.294, 2.219], [8.246, 5.807, 3.368], [7.789, 11.869, 13.392], [11.383, 2.792, 9.853], [11.156, 11.235, 10.81], [5.684, 11.309, 5.655], [10.596, 9.164, 3.363], [10.839, 11.43, 6.638], [1.489, 5.37, 8.326]], "Te": [[6.58, 2.877, 0.874], [14.329, 2.647, 2.425], [5.92, 12.367, 2.585], [3.225, 5.38, 5.431], [7.053, 3.864, 5.706], [14.816, 6.872, 6.104], [9.826, 7.248, 12.184], [5.6, 2.003, 12.148], [9.884, 7.152, 5.514], [7.309, 9.765, 10.877], [10.228, 3.871, 2.43], [13.563, 13.867, 2.116], [3.148, 1.714, 7.388], [14.607, 2.202, 13.583], [4.922, 14.987, 3.013], [3.459, 2.537, 2.864], [13.151, 4.953, 10.825], [12.723, 7.005, 3.057], [9.274, 7.622, 1.011], [0.725, 14.359, 0.65], [5.42, 13.354, 12.38], [10.192, 9.605, 8.71], [10.861, 15.029, 2.969], [12.738, 5.484, 14.747], [14.607, 3.436, 7.618], [5.167, 5.181, 8.989], [3.093, 4.456, 14.492], [11.639, 14.047, 7.267], [1.905, 3.613, 10.672], [3.695, 0.359, 14.472], [7.936, 1.649, 9.247], [7.801, 14.7, 15.059], [0.556, 7.434, 10.265], [1.034, 6.546, 2.139], [8.264, 13.166, 8.59], [13.019, 10.466, 5.156], [1.84, 14.708, 11.547], [1.725, 8.987, 14.517], [2.837, 10.315, 6.608], [4.024, 8.155, 8.047], [14.4, 9.367, 7.372], [2.361, 11.193, 10.468], [13.809, 11.391, 14.19], [6.959, 5.621, 13.329], [13.765, 11.439, 9.915], [6.453, 9.57, 14.753], [10.157, 3.057, 12.664], [9.228, 5.455, 9.164], [7.966, 0.098, 5.464], [11.34, 14.683, 13.863], [6.013, 11.574, 9.057], [8.741, 11.502, 4.814], [1.483, 14.574, 4.271], [10.966, 2.437, 6.278], [4.614, 5.748, 3.034], [4.903, 8.563, 3.316], [11.603, 9.389, 12.986], [0.477, 13.724, 7.717], [10.245, 11.432, 0.78], [4.899, 13.867, 6.869], [3.983, 7.491, 12.018], [13.224, 0.194, 10.383], [7.363, 7.861, 6.538], [9.555, 13.579, 10.994], [1.238, 10.701, 3.123], [2.782, 11.547, 14.655], [13.284, 9.216, 1.11]]}}, "notes_on_the_results": {"why_null": "Values of hse06_gap_between_levels_at_gamma_ev that aren't known to be sound are left out. Values of youngs_modulus_gpa, bulk_modulus_gpa and shear_modulus_gpa that aren't known to be sound are left out."}, "run_times": ["melt and quench on a learned NEP in LAMMPS, and an anneal on PET-MAD-S 1.6, 6 runs (100 atoms): 699 to 841 s each on 4 vCPUs (AMD EPYC, Intel Xeon).", "r²SCAN+rVV10 relaxation in our DFT code, 6 runs (100 atoms): 59 to 232 s each on 8 vCPUs (AMD EPYC).", "r²SCAN optical spectrum and HSE06 levels in our DFT code, 6 runs (100 atoms): 102 to 318 s each on 16 vCPUs (AMD EPYC, Intel Xeon)."]}